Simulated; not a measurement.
{"formula": "BaIn2PaBr8", "space_group": "P2/m", "property": "refractive index and optical absorption", "method": {"name": "r²SCAN+rVV10 by independent particles, moved to HSE06's gap, without excitons, local fields, phonons or spin–orbit coupling", "program": "dft", "known_error": "We have no test on magnets, and in our tests on 54 other crystals with direct gaps over 1.2 eV, it missed the refractive index measured below the gap by 3% on average."}, "notes": ["Spin–orbit coupling, which is left out, splits a partly filled f shell, and may change the gap and this spectrum markedly.", "The onsets share the error of HSE06's gap. We have no test on such magnets, and in our tests on four magnetic dioxides of actinides HSE06 missed the measured gap by 0.3 eV on average.", "Coordinates of k are in the reciprocal axes of the conventional cell.", "The remaining notes are on the crystal's structure and ground state.", "Few compounds of Pa have been made, so a missing competing phase is likelier than usual.", "A partly filled 5f shell has several states in r²SCAN, and a calculation can end in one that is up to 0.1 eV per atom above the lowest, with another gap and another ranking of the magnetic orders.", "r²SCAN puts the filled 5f levels of protactinium too high and the empty ones too low, so the real gap may be much wider than r²SCAN's, as it was by 1.5 to 2 eV in our tests of three dioxides.", "With spin–orbit coupling a gap in r²SCAN+rVV10 is usually too narrow, so it needn't be nearer the real one than the gap without.", "r²SCAN+rVV10 can choose the wrong magnetic order, or give one to a crystal that really has none."], "caution": "Some of these results are doubtful; see the notes after them.", "values": {"refractive_index_at_long_wavelengths": 1.91, "electronic_permittivity": 3.65, "refractive_index_at_589_nm": 1.96, "refractive_index_at_589_nm_by_polarisation": {"at 26° from c": 1.89, "along b": 1.97, "at 42° from a": 2.02}, "birefringence_at_long_wavelengths": 0.106, "birefringence_at_589_nm": 0.123, "abbe_number": 24, "onset_of_direct_absorption_at_1_per_μm_eV": 3.84, "onset_above_band_gap_eV": 0.88, "onset_of_direct_absorption_at_10_per_μm_eV": 4.54, "direct_absorption_at_589_nm_per_μm": 0, "efficiency_of_an_ideal_solar_cell_0.5_μm_thick_by_direct_absorption_percent": 0.7}, "structure": {"cell": {"a": 7.836, "b": 9.688, "c": 6.025, "beta": 105.68}, "sites": [["Ba", "1a", 0, 0, 0], ["In", "2l", 0.5, 0.2422, 0.5], ["Pa", "1b", 0, 0.5, 0], ["Br", "2m", 0.2451, 0, 0.5214], ["Br", "2n", 0.2123, 0.5, 0.4487], ["Br", "4o", 0.2309, 0.2809, 0.953]], "relaxed_in": "r²SCAN+rVV10", "starting_structure": "a calculated one from the Alexandria database"}, "ground_state": {"method": "r²SCAN+rVV10", "program": "dft", "energy_above_hull_meV_per_atom": 74, "magnetic_order": "ferromagnetic", "kind_of_order_is_decided_in_this_method": false}, "notes_on_the_results": {"notes": ["Every transition is moved up by 1.84 eV, which makes the least direct gap 2.99 eV, as in HSE06. The band gap in HSE06 is 2.96 eV, and without phonons nothing is absorbed between the two.", "The transition across r²SCAN+rVV10's least direct gap, at the zone-boundary point k = (0, 0.5, 0.5), is forbidden or nearly so: its Kane energy 2|p|²/m is under 0.01 eV. The first transition at that point whose mean Kane energy is 1 eV or more lies 2.08 eV higher.", "Direct absorption that is under 1 per μm, but can still matter in a thick piece, begins at the least direct gap of 2.99 eV.", "Some polarisation reaches 1 per μm at 3.48 eV, but from 3.57 to 3.83 eV none does, and only at 3.93 eV do they all. The first polarisation lies along c and the last at 28° from a, 48° apart. In between, the strongest absorption falls back to 0.00 per μm, at 3.69 eV.", "Up to 10 eV, the mean ε₂, smoothed by 0.1 eV, has peaks of 0.83 at 4.6 eV, 3.2 at 5.8 eV and 5.9 at 7.4 eV.", "Sunlight (AM1.5G) offers 2.1 mA/cm² above the band gap of 2.96 eV, of which a film 500 nm thick on a mirror, with no reflection at its front, absorbs 0.3. With only the radiative loss of a perfect absorber with that gap, a film's efficiency would be 0.7%. That is as uncertain as the absorption near the edge.", "The shift exceeds the gap that it corrects, so the strength of the absorption near the edge is uncertain. Where that absorption is strong, the index is uncertain too, even at long wavelengths. In a magnet one shift for all transitions is crude, and those within an ion's own shell, which colour many such crystals, are missing. With Pa, spin–orbit coupling could lower the edge by anything from almost nothing to about 1.2 eV, and no value from this spectrum is corrected for that. If p, d or f levels of Pa form a band edge, spin–orbit coupling mixes them, which can brighten a weak or forbidden transition, though not one that parity forbids, and can shrink the spread between polarisations. r²SCAN+rVV10 misplaces the f levels of Pa, so the transitions from or to them are unreliable.", "A weaker band lies below the main absorption, and the onset at 1 per μm may be either's.", "The remaining notes are on the crystal's structure and ground state.", "The crystal's relaxation moved far from the starting structure.", "The ground state's moments on protactinium are the spins alone, without the orbital moments that spin–orbit coupling brings. The real moments on protactinium, and their order, may be quite different, or they may vanish.", "The magnetic order is undecided, since the lowest states are too close to rank with confidence."]}, "run_times": {"this_property": ["HSE06 single point with band energies, 2 runs (12 atoms, 20 k-points, bands at 8 k-points, spin-polarised): 7.2 to 7.5 min each on 16 vCPUs (Intel Xeon).", "PBEsol+U single point, 2 runs (12 atoms, 6 k-points, spin-polarised): 10 to 25 s each on 4 vCPUs (Intel Xeon).", "PBEsol+U search for the lowest filling of the orbitals (12 atoms, 6 k-points, spin-polarised, light settings): 55 s on 4 vCPUs (Intel Xeon).", "r²SCAN+rVV10 single point with independent-particle optics, 2 runs (12 atoms, 96 k-points, spin-polarised): 64 s (1 k-point for the optics, 38 empty bands) and 17 min (92 empty bands, k·p interpolation between the k-points) on 16 vCPUs (Intel Xeon).", "Together these used 8.8 vCPU-hours."]}}